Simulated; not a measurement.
{"formula": "ZnInPS", "space_group": "R3m", "property": "surface energy and band edges", "of": {"face": "(1 0 -1 1)", "terminations": ["S, with In at 0.45 Å beneath it as cut", "Zn, with P at 0.41 Å beneath it as cut"]}, "method": {"name": "r²SCAN on a slab, with HSE06 for the band edges that are marked so", "program": "dft", "known_error": "We haven't tested such a face's values against measurement."}, "notes": ["The cut breaks 7.5 Zn–S (2.45 Å) and 3.7 In–P (2.49 Å) bonds per nm², for the two new faces together.", "The slab's two sides differ, so its energy and stress are their means, and any pair of numbers is in the order of the terminations.", "The slab is bare and stoichiometric. A learned potential (PET-OMat) chose its cut and starting positions, from which r²SCAN relaxed it, with its middle held. A reconstruction may have been missed.", "The remaining notes are on the crystal's structure and ground state.", "The gap in r²SCAN is typically 20 to 30% too narrow, by our tests."], "caution": "Some of these results are doubtful; see the notes after them.", "structure": {"cell": {"a": 4.033, "c": 19.538}, "sites": [["Zn", "3a", 0, 0, 0], ["In", "3a", 0, 0, 0.4977], ["P", "3a", 0, 0, 0.1196], ["S", "3a", 0, 0, 0.6279]], "relaxed_in": "r²SCAN", "starting_structure": "a calculated one from the Alexandria database", "slab": {"atoms": 28, "thickness_A": 24.1, "surface_cell": {"a": 4.03, "b": 6.92, "gamma": 107.0}}}, "values": {"mean_surface_energy_J_per_m2": 0.8, "ionisation_energy_eV": null, "electron_affinity_eV": null, "mean_tensile_surface_stress_averaged_over_directions_N_per_m": -0.2, "outer_atoms_move_out_from_slab_middle_A": [{"S": -0.11}, {"Zn": -1.12}]}, "ground_state": {"method": "r²SCAN", "program": "dft", "energy_above_hull_meV_per_atom": 67, "magnetic_order": "none"}, "notes_on_the_results": {"notes": ["Once relaxed, the slab seems to have an electric field inside, which tilts its levels from one face to the other. So its levels are unreliable, and aren't given as values.", "Relaxing moves Zn atoms by up to 1.2 Å, so the values are of a face that has rearranged, and may no longer end as it was cut.", "The slab has a gap of at most 0.2 eV, because its faces have states of their own or charge passes between them. Moments or a larger reconstruction could widen the gap and lower the energy."]}, "run_times": {"this_property": ["The learned potential PET-OMat, first guess at the structure, which DFT may not use (4 atoms): 10 s on 4 vCPUs (Intel Xeon).", "The learned potential PET-OMat, screening and relaxations of candidate slabs, 4 runs (at most 128 atoms): from 28 s (1 face) to 3.3 min (12 faces) on 16 vCPUs (AMD EPYC), summing to 5.5 min.", "r²SCAN relaxation in a fixed cell, 5 runs (cell with vacuum): from 8 s (20 atoms, 16 k-points, 5 steps) to 73 s (28 atoms, 81 k-points, 2 steps) on 16 vCPUs, summing to 2.7 min.", "r²SCAN single point, 10 runs: from 4 s (4 atoms, 120 k-points) to 63 s (28 atoms, 15 k-points, cell with vacuum) on 4 vCPUs, summing to 3.3 min.", "r²SCAN single point, 8 runs: from 9 s (20 atoms, 49 k-points, cell with vacuum) to 2.3 min (28 atoms, 112 k-points, cell with vacuum) on 16 vCPUs, summing to 6.8 min.", "r²SCAN single point with band energies, 2 runs (cell with vacuum): 31 s (40 atoms, 9 k-points, bands at 20 k-points) and 2.2 min (28 atoms, 112 k-points, bands at 32 k-points) on 16 vCPUs (AMD EPYC).", "r²SCAN single point with band energies, 2 runs (4 atoms, bands at 1 k-point): 4 s (196 k-points) and 4 s (108 k-points) on 4 vCPUs (AMD EPYC).", "HSE06 single point (4 atoms, 196 k-points): 8 s on 16 vCPUs (AMD EPYC).", "HSE06 single point, 2 runs (cell with vacuum): 13 s (28 atoms, 4 k-points) and 24 s (20 atoms, 15 k-points) on 16 vCPUs (AMD EPYC).", "Together these used 5.1 vCPU-hours.", "These runs were for 4 cuts of its faces together."]}}